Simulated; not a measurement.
{"formula": "KBC3F5", "space_group": "P2_1/c", "property": "band gap", "method": {"name": "HSE06, without phonons or spin–orbit coupling, but for the values that name the coupling", "program": "dft"}, "notes": ["HSE06's band edges were sought on its k-mesh, at points where the ground state's bands lie at or near their edges, and where its own levels pointed to a narrower gap. So a place that symmetry doesn't fix is usually taken from those bands, and is only rough.", "Coordinates of k are in the reciprocal axes of the conventional cell."], "values": {"band_gap_eV": 5.19, "gap_type": "indirect", "valence_top_at": "zone-boundary point k = (0.5, 0, 0)", "conduction_bottom_at": "near k = (0.02, 0, 0.29)", "least_direct_gap_eV": 5.3, "least_direct_gap_at": "near k = (0.12, 0.08, 0.28)", "band_gap_with_spin_orbit_eV": 5.19}, "structure": {"cell": {"a": 7.05, "b": 15.9, "c": 10.106, "beta": 117.13}, "sites": [["K", "4e", 0.1767, 0.0983, 0.4473], ["K", "4e", 0.2972, 0.7496, 0.9439], ["B", "4e", 0.288, 0.2356, 0.171], ["B", "4e", 0.393, 0.5822, 0.1801], ["C", "4e", 0.0677, 0.0611, 0.8644], ["C", "4e", 0.1109, 0.1367, 0.9407], ["C", "4e", 0.1847, 0.5085, 0.4369], ["C", "4e", 0.2687, 0.1464, 0.0858], ["C", "4e", 0.3475, 0.5004, 0.5804], ["C", "4e", 0.3985, 0.0753, 0.1573], ["F", "4e", 0.0182, 0.7012, 0.636], ["F", "4e", 0.0899, 0.5548, 0.7745], ["F", "4e", 0.0932, 0.2188, 0.6079], ["F", "4e", 0.1381, 0.584, 0.3691], ["F", "4e", 0.2413, 0.5171, 0.1543], ["F", "4e", 0.2822, 0.6587, 0.1692], ["F", "4e", 0.3378, 0.2224, 0.3217], ["F", "4e", 0.444, 0.579, 0.0598], ["F", "4e", 0.4419, 0.2098, 0.6636], ["F", "4e", 0.4513, 0.5726, 0.6417]], "relaxed_in": "r²SCAN", "starting_structure": "a measured one from the Crystallography Open Database"}, "ground_state": {"method": "r²SCAN", "program": "dft", "energy_above_hull_meV_per_atom": 348, "band_gap_eV": 4.34, "magnetic_order": "none"}, "notes_on_the_results": {"notes": ["Spin–orbit coupling doesn't change the gap in r²SCAN on this structure, and so is taken not to change HSE06's."], "on_the_method": {"known_error": "In our tests on ten ionic halides to which it gave 4 to 6 eV, HSE06 was 1.1 to 2.6 eV narrower than the measured band gap."}}, "run_times": {"this_property": ["HSE06 single point with band energies (80 atoms, 6 k-points, bands at 8 k-points): 72 s on 32 vCPUs (Intel Xeon).", "r²SCAN+SOC single point with band energies (80 atoms, 12 k-points, with a search for the band edges over many further k-points): 2.0 min on 16 vCPUs (Intel Xeon).", "Together these used 70 vCPU-minutes.", "Of these, the runs added for a study of the band edges with spin–orbit coupling (methods run: r²SCAN+SOC) used 32 vCPU-minutes.", "A calculation may also rest on runs that weren't added for it."]}}